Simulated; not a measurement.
{"formula": "YAl3(BO3)4", "space_group": "R32", "property": "point defect", "of": {"defect": "Zr on Y's site"}, "method": {"name": "HSE06 supercell at one k-point, with the atoms held where r²SCAN left them after a search in PBEsol, and corrected for its size", "program": "VASP 6.6.1, with our DFT code for the band gap and the permittivities, and pydefect 0.10.1 for the correction", "known_error": "Twenty donors' levels were 0.13 eV from measured ones on average, but the eight deeper than 0.1 eV were 0.3 off and the worst 1.2."}, "notes": ["Charges from +1 to −3 were calculated, in a supercell of 120 atoms whose images lie 11.0 Å apart. There, at one mean-value k-point, away from Γ, VASP relaxed 17 defect structures with PBEsol, and then, with r²SCAN, the best at each charge that the defect held. A relaxation stops, often at its first step in the second functional, once it is predicted to gain under 4 meV more in the first or 8 meV in the second, and that gain is counted. One that runs out of steps may have up to 50 meV left. The size correction (after Kumagai and Oba) uses a static permittivity of 9.8 to 10.9 by axis.", "VASP then ran HSE06 on five of the defect's structures and on the perfect cell, with the atoms held. Those are the states that were stable in r²SCAN or might become so, with any other spin that lay lowest in PBEsol but that neither of the two could hold, and the hybrid hasn't tested any other charge. The valence-band top is the perfect cell's highest level, moved by r²SCAN's step from its k-point to the true top, and the gap of 7.4 eV is HSE06's by our DFT code.", "Only the nearest neighbours are listed, so longer bonds may be left out.", "The remaining notes are on the crystal's structure and ground state.", "The gap in r²SCAN is typically 20 to 30% too narrow, by our tests."], "caution": "Some of these results are doubtful; see the notes after them.", "values": {"host_band_gap_eV": 7.37, "stable_charges": [1, 0, -1, -2, -3], "transition_levels": [{"charges": "+1/0", "above_valence_band_eV": 4.6, "below_conduction_band_eV": 2.76}, {"charges": "0/-1", "above_valence_band_eV": 6.48, "below_conduction_band_eV": 0.89}, {"charges": "-1/-2", "above_valence_band_eV": 6.48, "below_conduction_band_eV": 0.89}, {"charges": "-2/-3", "above_valence_band_eV": 7.2, "below_conduction_band_eV": 0.17}]}, "structure": {"cell": {"a": 9.286, "c": 7.225}, "sites": [["Y", "3a", 0, 0, 0], ["Al", "9d", 0.4442, 0, 0], ["B", "3b", 0, 0, 0.5], ["B", "9e", 0.557, 0, 0.5], ["O", "9e", 0.1488, 0, 0.5], ["O", "9e", 0.4087, 0, 0.5], ["O", "18f", 0.0331, 0.816, 0.1881]], "relaxed_in": "r²SCAN", "starting_structure": "a calculated one from the Materials Project"}, "ground_state": {"method": "r²SCAN", "program": "our DFT code", "energy_above_hull_meV_per_atom": 0, "magnetic_order": "none"}, "notes_on_the_results": {"notes": ["As the Fermi level rises through the gap, the defect's charge goes from +1 to 0, then −1, then −2, then −3. (+1/0) lies 4.60 eV above the valence-band top and 2.76 eV below the conduction-band bottom. (0/−1) lies 6.48 eV above the valence-band top and 0.89 eV below the conduction-band bottom. (−1/−2) lies 6.48 eV above the valence-band top and 0.89 eV below the conduction-band bottom. (−2/−3) lies 7.20 eV above the valence-band top and 0.17 eV below the conduction-band bottom.", "Counting from the valence-band top, the study from r²SCAN's energies, in the same gap, has (+1/0) at 4.74 eV; (0/−1) at 6.46 eV; (−1/−2) at 6.52 eV; (−2/−3) at 7.21 eV.", "At a charge of +1, it has 6 O at 2.19 Å, where Y had 6 O at 2.32 Å. At a charge of 0, with one unpaired electron and 97% of the atoms' spin on one Zr, it has 6 O at 2.29 Å, where Y had 6 O at 2.32 Å. At a charge of −1, it has 6 O at 2.20 to 2.53 Å and 1 B at 2.59 Å, where Y had 6 O at 2.32 Å, and lies 0.5 Å off the site. At a charge of −2, with one unpaired electron and 87% of the atoms' spin on one Zr, it has 7 O at 2.17 to 2.55 Å and 2 B at 2.34 to 2.43 Å, where Y had 6 O at 2.32 Å, and lies 0.4 Å off the site. At a charge of −3, it has 5 O at 2.19 to 2.46 Å and 3 B at 2.35 to 2.53 Å, where Y had 6 O at 2.32 Å (of which 2 O are now 2.68 to 2.76 Å away), and lies 0.6 Å off the site.", "Where Zr has a partly filled d or f shell, its levels are less sure, since its structures and spins come from semilocal functionals, and a hybrid too can misplace such a shell. That near the conduction-band bottom, and at so high a charge, (−2/−3) may not lie in the gap at all, given the error of the correction for the cell's size.", "The charge −1 is stable by only 0.01 eV, which is within this method's error, so it may not be stable at all. In the study in r²SCAN, the last electron at a charge of −1, −2 and −3 is bound hardly more deeply, if at all, than one that traps itself in the perfect crystal, which gains 1.07 eV with its self-interaction avoided. So it may belong or pass to the host, and those charges may not be stable. HSE06 often makes so wide a gap too narrow, by a few tenths of an eV or, in the widest, by over 2 eV, so levels may lie further from one edge or both than is given, and one just inside the true gap may be missed."]}, "run_times": {"this_property": ["Our DFT code, r²SCAN single point (20 atoms, 4×4×4 k-mesh): 9 s on 4 vCPUs (AMD EPYC).", "Our DFT code, HSE06 single point with band energies (20 atoms, 28 k-points, bands at 4 k-points): 42 s on 16 vCPUs (AMD EPYC).", "Our DFT code, r²SCAN single point with band energies (20 atoms, 100 k-points, bands at 4 k-points): 10 s on 4 vCPUs (AMD EPYC).", "Our DFT code, r²SCAN DFPT Γ-point phonons, permittivity and Born charges with their ground state (20 atoms, 4×4×4 k-mesh, further k-points of its own for the field's response): 20 s on 16 vCPUs (AMD EPYC).", "pydefect, finite-size charge corrections, 22 runs: 2 to 3 s each on 4 vCPUs, summing to 48 s.", "Its runs, timed or not, include those on the perfect crystal, and the semilocal search for the defect's structures."]}}